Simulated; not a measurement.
{"formula": "Fr3MnF6", "space_group": "I4/mmm", "property": "band gap", "method": {"name": "HSE06, without phonons or spin–orbit coupling, but for the values that name the coupling", "program": "dft", "known_error": "In our tests on 44 magnetic insulators of 3d metals, HSE06 missed the measured gap, mostly an edge of absorption, by 0.7 eV on average, and was usually too wide."}, "notes": ["The least direct gap is taken within one spin.", "Excitations within a partly filled d shell can absorb light far below this gap.", "That is with the moments along c, and is only an estimate, since a magnet's band edges may be other states in the two methods.", "Coordinates of k are in the reciprocal axes of the conventional cell.", "The remaining notes are on the crystal's structure and ground state.", "Nearly all the compounds of Fr from which the hull is built are copies of like elements' compounds, so a missing competing phase is likelier than usual.", "r²SCAN+U can choose the wrong magnetic order, or give one to a crystal that really has none.", "With a U, an order of the d orbitals can distort a crystal far more than it really does."], "caution": "The crystal's structure or ground state is in some doubt; see the notes after the results.", "values": {"band_gap_eV": 3.43, "gap_type": "indirect", "valence_top_at": "zone-boundary point k = (0.5, 0, 0.5)", "conduction_bottom_at": "zone-boundary point k = (0.5, 0.5, 0)", "least_direct_gap_eV": 3.52, "least_direct_gap_at": "zone-boundary point k = (0.5, 0.5, 0.5)", "band_gap_with_spin_orbit_eV": 3.42, "sizes_of_the_largest_moments_within_atomic_spheres_μB": {"Mn": 3.31}}, "structure": {"cell": {"a": 6.704, "c": 9.946}, "sites": [["Fr", "2a", 0, 0, 0], ["Fr", "4d", 0, 0.5, 0.25], ["Mn", "2b", 0, 0, 0.5], ["F", "4e", 0, 0, 0.2885], ["F", "8h", 0.3025, 0.3025, 0]], "relaxed_in": "r²SCAN+U (U = 1.7 eV on Mn)", "starting_structure": "a guess, made by putting other elements into another crystal's structure, with its cell estimated from like compounds, by learned potentials and a fit to DFT's volumes"}, "ground_state": {"method": "r²SCAN+U", "program": "dft", "energy_above_hull_meV_per_atom": 13, "band_gap_eV": 1.64, "band_gap_with_spin_orbit_eV": 1.63, "magnetic_order": "ferromagnetic", "kind_of_order_is_decided_in_this_method": false}, "notes_on_the_results": {"notes": ["Both edges belong to the majority spin.", "The gap with spin–orbit coupling is HSE06's, less the 0.01 eV that the coupling takes from the gap in r²SCAN+U on this structure.", "The remaining notes are on the crystal's structure and ground state.", "The crystal's relaxation began in space group Fm-3m with 10 atoms in the primitive cell, and didn't keep that symmetry.", "Another structure of this formula, one built by analogy in space group P2_1/c, lies 5 meV per atom below the crystal.", "The magnetic order is undecided, since the lowest states are too close to rank with confidence.", "The gap depends on the order: in r²SCAN+U and on the same k-points, another state, with opposed spins and no net moment, has a gap that is 0.24 eV wider."]}, "run_times": {"this_property": ["HSE06 single point with band energies (10 atoms, 3×3×3 k-mesh, bands at 5 k-points, spin-polarised): 72 s on 16 vCPUs (Intel Xeon)."]}}